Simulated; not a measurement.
{"material": "amorphous SiO₂/largely crystalline HfO₂ with an oxide layer of 75% P and 25% Po", "family": "dipole layers between amorphous silica and largely crystalline hafnia", "design": {"dopant": "P", "codopant": "Po", "share": 25}, "added_cations_1e14_per_cm2": {"P": 5.44, "Po": 1.81}, "method": "Learned potentials made this structure. NEP89 quenched the two films, and PET-MAD relaxed them, and then, with every mass set to 25 u, melted the middle of the stack at 5000 K, held it at 3200 K for 4.5 ps, cooled it to 1400 K in 9 ps and then to 100 K, and relaxed it. r²SCAN at 500 eV (PAW, Γ point, dipole correction) then relaxed it for up to 12 steps, towards 0.12 eV/Å. Atoms tagged 0 stayed where the potentials put them, and those tagged 2 moved as one body. The undoped stacks' and crystalline oxides' values were calculated beforehand in the DFT code, with the same PAW files. A threshold shift is the vacuum step of a blank, which is the same stack with a layer of HfO₂, less this stack's. In trials with P alone, no chain of bonds joined the silica to the hafnia in 3 of 16 cells. The shift of such a cell is that of two separate faces with the oxide between them, and not of a bonded gate stack.", "check_against_measurements": "This method missed its check: for six elements, differences between mean shifts were 0.32 V off, where 0.25 was allowed and predicting no change gives 0.44. That supports a large change's direction, and not its size. The other quantities are unchecked. No measured shift was compared for P. No measured shift was compared for Po.", "limits": "There is no silicon channel, gate metal or fixed charge, and the layer was put at the interface by hand. The potentials have no explicit long-range electrostatics. PET-MAD's energies favour large dipoles more than r²SCAN's do, so it probably exaggerates differences between layers. The slab's free faces can set its gap. The melt's height is fixed by an assumed volume for each oxide, which the added thickness mostly repeats.", "note": "This is one small glass. Its step scatters from glass to glass by 0.6 to 1.2 V, depending on the layer, so only the mean of many is a prediction. A state's shares are as the DFT code divides it among the atoms, and another division would give other shares.", "zero_of_the_shifts": "The blank only adds HfO₂ to HfO₂, which should shift nothing, yet its vacuum step lies 0.26 ± 0.05 V from that of the stack with no layer, for an unknown cause. So the zero of these shifts is unsure by about that much, and those from the blank were mostly more negative than the measured ones.", "threshold_shift_of_all_cells_V": {"mean": -1.216, "standard_error": 0.086, "cells": 121, "mean_from_the_stack_with_no_layer": -0.967}, "r2SCAN": {"vacuum_step_hafnia_less_silica_eV": 0.1, "slab_gap_eV": 2.755, "highest_filled_state_shares": {"O": 0.95, "Si": 0.0, "Hf": 0.05, "P": 0.0, "Po": 0.0}, "lowest_empty_state_shares": {"O": 0.46, "Si": 0.0, "Hf": 0.02, "P": 0.03, "Po": 0.5}, "threshold_shift_V": -1.722, "largest_force_left_eV_per_angstrom": 0.11, "dopants": {"P": {"effective_coordination_number": 3.94, "oxygen_bond_angstrom": 1.538, "share_of_its_oxygens_on_Si": 0.0, "share_of_its_oxygens_on_Hf": 0.83}, "Po": {"effective_coordination_number": 3.48, "oxygen_bond_angstrom": 2.055, "share_of_its_oxygens_on_Si": 0.0, "share_of_its_oxygens_on_Hf": 0.57}}, "Si_O_Si_bridges": 48, "oxygens_on_one_Si": 0, "O_O_bonds": 0}, "structure_from_the_learned_potentials": {"cell_angstrom": [10.5, 10.5, 30.0], "elements": "O Si O Si O O O Si Si Si Si O O O O O O O Si O O O O O O O O Si Si O O O Si Si Si Si O O O O O Si O Si Si O O Si O O O Si Si Si O O Si O O O O O O O O O O Si Si O O Si O O O O Hf O Hf O Hf O O O O O O O Hf O O O O Hf O Hf Hf Hf Hf Hf O O O O O O O O Hf Hf O O O O O O O O Hf Hf O O Hf O Hf O O Hf O Hf O Hf O O Hf O Hf O Hf Hf O Hf O O O O O O O O P P P P O O O O O O P Po O O O P O O O Po O", "tags": "111000110111011110001100110111010010110011110001111000000001000001000001122112111111121221121221221122221211112111222112122222222112112122121122111111111111111111111111111", "positions_angstrom": [[8.33, 5.427, 12.012], [3.452, 2.266, 11.897], [6.504, 2.35, 9.93], [8.991, 2.382, 6.292], [5.299, 9.043, 7.191], [9.316, 6.219, 5.206], [2.438, 1.182, 12.628], [8.885, 0.838, 11.436], [4.609, 7.704, 7.774], [2.131, 4.869, 11.298], [6.364, 2.396, 11.555], [1.784, 0.118, 10.302], [9.418, 9.768, 7.553], [10.385, 1.339, 11.832], [7.152, 5.278, 9.691], [2.996, 6.279, 11.289], [4.373, 5.159, 9.449], [3.86, 3.095, 8.079], [1.38, 1.75, 6.651], [6.755, 5.609, 5.198], [2.951, 3.78, 12.208], [4.513, 7.707, 9.41], [10.026, 8.776, 5.205], [5.055, 3.831, 5.939], [6.285, 3.951, 11.934], [8.752, 1.075, 9.835], [8.08, 2.36, 7.646], [4.396, 6.448, 10.441], [9.783, 5.822, 11.395], [9.936, 7.311, 12.002], [10.437, 7.407, 7.403], [7.653, 1.602, 12.168], [5.292, 5.45, 5.872], [2.692, 6.386, 6.223], [2.712, 0.986, 9.321], [8.342, 5.941, 8.832], [5.691, 6.418, 11.444], [9.677, 5.722, 9.768], [0.071, 2.704, 6.564], [8.96, 0.892, 5.587], [1.976, 4.362, 9.749], [1.242, 0.436, 11.793], [0.617, 5.034, 11.863], [10.114, 8.776, 11.424], [9.948, 10.167, 6.055], [8.339, 5.241, 7.391], [8.464, 3.611, 5.373], [7.506, 1.546, 8.921], [8.803, 9.722, 11.688], [0.841, 9.443, 12.268], [4.981, 1.833, 12.201], [4.161, 2.634, 6.557], [5.199, 0.071, 7.706], [8.218, 5.172, 5.772], [0.951, 0.298, 6.052], [2.693, 2.35, 5.885], [10.4, 7.28, 5.773], [2.547, 5.174, 7.316], [3.906, 0.121, 8.684], [10.332, 8.687, 9.811], [8.208, 7.57, 8.672], [5.4, 6.366, 7.239], [3.919, 6.022, 5.188], [6.625, 0.3, 8.413], [1.715, 1.569, 8.214], [3.311, 2.107, 10.308], [4.995, 1.237, 6.58], [9.597, 8.398, 8.403], [3.162, 4.442, 8.644], [3.12, 7.67, 7.117], [1.366, 6.71, 5.371], [6.874, 5.292, 11.294], [5.584, 1.092, 19.08], [1.812, 9.674, 24.807], [1.813, 6.176, 24.812], [9.94, 2.991, 18.739], [3.545, 4.093, 20.702], [1.81, 2.673, 24.808], [0.874, 2.342, 16.847], [0.031, 6.046, 21.241], [4.494, 0.786, 20.699], [2.572, 6.895, 20.575], [1.731, 0.805, 15.781], [5.481, 6.502, 21.024], [0.828, 4.346, 17.04], [4.217, 4.426, 22.798], [9.398, 8.362, 19.667], [9.467, 4.431, 22.797], [2.963, 7.924, 24.383], [5.486, 9.618, 21.204], [0.69, 9.607, 21.169], [9.47, 7.923, 22.798], [1.626, 8.525, 18.513], [2.959, 0.924, 24.38], [6.738, 0.926, 22.994], [0.816, 9.775, 17.147], [0.377, 9.674, 23.278], [5.628, 6.175, 23.282], [4.134, 8.09, 20.72], [0.718, 7.739, 20.31], [9.464, 0.93, 22.795], [1.492, 4.426, 22.993], [9.503, 9.678, 24.746], [9.501, 2.678, 24.748], [7.563, 1.292, 15.818], [9.505, 6.175, 24.754], [7.639, 4.788, 19.687], [2.411, 6.108, 17.64], [1.2, 0.904, 20.397], [9.661, 4.362, 20.54], [6.742, 4.427, 22.992], [0.163, 5.888, 18.87], [0.336, 2.764, 21.152], [6.832, 9.113, 16.23], [4.213, 0.925, 22.798], [7.064, 6.175, 24.811], [4.254, 9.676, 24.756], [3.047, 10.014, 20.32], [6.467, 0.359, 17.29], [8.209, 0.926, 24.38], [2.256, 8.861, 15.986], [4.254, 6.173, 24.751], [8.213, 7.925, 24.382], [1.497, 7.925, 22.992], [2.96, 4.423, 24.382], [7.061, 2.677, 24.809], [6.744, 7.924, 22.994], [5.624, 2.677, 23.282], [7.063, 9.674, 24.808], [6.366, 3.042, 19.323], [1.398, 0.929, 18.348], [5.625, 9.674, 23.283], [5.541, 2.736, 17.202], [4.894, 4.504, 19.306], [0.374, 2.676, 23.279], [2.02, 4.325, 19.327], [8.211, 4.426, 24.381], [1.488, 0.925, 22.991], [3.307, 7.833, 17.404], [0.376, 6.176, 23.282], [2.905, 2.208, 20.62], [6.264, 6.2, 19.149], [4.219, 7.931, 22.801], [4.251, 2.675, 24.75], [3.027, 3.054, 16.749], [6.425, 6.343, 14.774], [9.149, 10.448, 14.501], [5.362, 2.774, 21.098], [4.458, 10.151, 16.839], [9.882, 2.385, 15.267], [4.428, 3.026, 16.184], [9.059, 1.087, 15.496], [1.348, 5.173, 18.213], [5.446, 5.839, 15.831], [9.824, 0.72, 16.863], [7.7, 7.29, 18.286], [5.425, 9.411, 13.823], [4.781, 7.761, 18.782], [9.696, 0.656, 19.678], [4.512, 1.967, 15.056], [8.587, 8.523, 18.396], [3.537, 10.465, 15.054], [4.79, 4.42, 15.417], [8.21, 2.56, 20.484], [7.814, 1.856, 18.253], [8.964, 1.9, 19.284], [9.592, 8.63, 17.218], [6.063, 5.568, 17.187], [4.316, 6.867, 15.927], [7.108, 8.602, 14.378], [7.661, 9.751, 18.497]]}, "structure_after_r2SCAN": {"cell_angstrom": [10.5, 10.5, 30.0], "elements": "O Si O Si O O O Si Si Si Si O O O O O O O Si O O O O O O O O Si Si O O O Si Si Si Si O O O O O Si O Si Si O O Si O O O Si Si Si O O Si O O O O O O O O O O Si Si O O Si O O O O Hf O Hf O Hf O O O O O O O Hf O O O O Hf O Hf Hf Hf Hf Hf O O O O O O O O Hf Hf O O O O O O O O Hf Hf O O Hf O Hf O O Hf O Hf O Hf O O Hf O Hf O Hf Hf O Hf O O O O O O O O P P P P O O O O O O P Po O O O P O O O Po O", "tags": "111000110111011110001100110111010010110011110001111000000001000001000001122112111111121221121221221122221211112111222112122222222112112122121122111111111111111111111111111", "positions_angstrom": [[8.314, 5.429, 12.002], [3.446, 2.261, 11.899], [6.497, 2.355, 9.918], [8.991, 2.382, 6.292], [5.299, 9.043, 7.191], [9.316, 6.219, 5.206], [2.423, 1.182, 12.611], [8.88, 0.83, 11.444], [4.609, 7.704, 7.774], [2.124, 4.867, 11.297], [6.356, 2.392, 11.544], [1.789, 0.102, 10.296], [9.418, 9.768, 7.553], [10.387, 1.344, 11.784], [7.139, 5.287, 9.68], [2.986, 6.278, 11.28], [4.373, 5.158, 9.45], [3.86, 3.095, 8.079], [1.38, 1.75, 6.651], [6.755, 5.609, 5.198], [2.949, 3.778, 12.2], [4.512, 7.705, 9.408], [10.026, 8.776, 5.205], [5.055, 3.831, 5.939], [6.268, 3.95, 11.913], [8.741, 1.071, 9.837], [8.08, 2.36, 7.646], [4.386, 6.449, 10.441], [9.775, 5.819, 11.396], [9.919, 7.309, 11.989], [10.437, 7.407, 7.403], [7.644, 1.606, 12.156], [5.292, 5.45, 5.872], [2.692, 6.386, 6.223], [2.71, 0.982, 9.324], [8.342, 5.941, 8.832], [5.688, 6.424, 11.441], [9.67, 5.71, 9.768], [0.071, 2.704, 6.564], [8.96, 0.892, 5.587], [1.976, 4.358, 9.746], [1.232, 0.432, 11.779], [0.611, 5.029, 11.859], [10.104, 8.776, 11.42], [9.948, 10.167, 6.055], [8.339, 5.241, 7.391], [8.464, 3.611, 5.373], [7.506, 1.546, 8.922], [8.79, 9.714, 11.666], [0.835, 9.439, 12.255], [4.977, 1.82, 12.185], [4.161, 2.634, 6.557], [5.199, 0.071, 7.706], [8.218, 5.172, 5.772], [0.951, 0.298, 6.052], [2.693, 2.35, 5.885], [10.4, 7.28, 5.773], [2.547, 5.174, 7.316], [3.906, 0.121, 8.684], [10.337, 8.676, 9.806], [8.208, 7.57, 8.672], [5.4, 6.366, 7.239], [3.919, 6.022, 5.188], [6.625, 0.3, 8.413], [1.715, 1.569, 8.214], [3.304, 2.106, 10.307], [4.995, 1.237, 6.58], [9.597, 8.398, 8.403], [3.162, 4.442, 8.644], [3.12, 7.67, 7.117], [1.366, 6.71, 5.371], [6.863, 5.288, 11.281], [5.477, 1.019, 18.978], [1.708, 9.574, 24.751], [1.71, 6.076, 24.755], [9.847, 2.918, 18.674], [3.474, 3.971, 20.66], [1.707, 2.574, 24.752], [0.786, 2.317, 16.872], [-0.088, 5.95, 21.18], [4.408, 0.682, 20.625], [2.424, 6.908, 20.477], [1.594, 0.765, 15.752], [5.348, 6.382, 20.962], [0.79, 4.321, 17.022], [4.114, 4.326, 22.742], [9.244, 8.299, 19.548], [9.363, 4.332, 22.741], [2.859, 7.825, 24.327], [5.392, 9.53, 21.141], [0.578, 9.521, 21.103], [9.367, 7.824, 22.742], [1.464, 8.482, 18.428], [2.856, 0.824, 24.324], [6.634, 0.827, 22.938], [0.656, 9.731, 17.06], [0.273, 9.574, 23.222], [5.524, 6.076, 23.226], [4.028, 8.014, 20.683], [0.552, 7.659, 20.243], [9.36, 0.831, 22.739], [1.388, 4.326, 22.937], [9.4, 9.578, 24.69], [9.398, 2.579, 24.692], [7.531, 1.209, 15.674], [9.401, 6.076, 24.697], [7.545, 4.727, 19.63], [2.391, 6.047, 17.647], [1.091, 0.811, 20.352], [9.545, 4.272, 20.516], [6.638, 4.327, 22.936], [0.1, 5.895, 18.794], [0.226, 2.675, 21.09], [6.7, 9.06, 15.996], [4.11, 0.826, 22.742], [6.961, 6.076, 24.755], [4.151, 9.577, 24.699], [2.963, 9.917, 20.244], [6.374, 0.314, 17.14], [8.105, 0.826, 24.323], [2.135, 8.806, 15.932], [4.151, 6.074, 24.695], [8.11, 7.825, 24.326], [1.393, 7.825, 22.936], [2.856, 4.324, 24.326], [6.957, 2.578, 24.753], [6.641, 7.824, 22.938], [5.52, 2.577, 23.225], [6.959, 9.575, 24.752], [6.273, 2.937, 19.261], [1.293, 0.832, 18.316], [5.521, 9.575, 23.226], [5.479, 2.626, 17.054], [4.804, 4.386, 19.232], [0.271, 2.576, 23.222], [1.914, 4.288, 19.333], [8.108, 4.326, 24.325], [1.385, 0.825, 22.935], [3.169, 7.82, 17.411], [0.273, 6.077, 23.226], [2.808, 2.111, 20.574], [6.143, 6.106, 19.098], [4.116, 7.832, 22.744], [4.147, 2.576, 24.694], [2.942, 2.92, 16.81], [6.189, 6.176, 14.691], [9.369, 10.636, 14.355], [5.274, 2.672, 21.034], [4.353, 10.134, 16.735], [9.814, 2.493, 15.356], [4.288, 2.912, 16.134], [9.057, 1.128, 15.421], [1.288, 5.145, 18.199], [5.22, 5.735, 15.816], [9.717, 0.709, 16.828], [7.547, 7.211, 18.166], [4.951, 9.036, 13.746], [4.676, 7.686, 18.738], [9.584, 0.572, 19.591], [4.3, 1.916, 14.959], [8.44, 8.441, 18.268], [3.338, 10.389, 15.006], [4.545, 4.349, 15.397], [8.101, 2.464, 20.397], [7.719, 1.79, 18.16], [8.866, 1.819, 19.196], [9.441, 8.569, 17.095], [5.907, 5.466, 17.125], [4.17, 6.831, 15.898], [6.662, 8.278, 14.234], [7.509, 9.67, 18.336]]}, "run_times": ["melt and quench of 2 cells with the learned potential PET-MAD, 64 runs (171 atoms): 2,550 to 6,141 s each on 4 vCPUs (AMD EPYC, Intel Xeon).", "r²SCAN relaxation, 126 runs (171 atoms): 370 to 3,231 s each on 16 vCPUs (AMD EPYC, Intel Xeon).", "HSE06 single point, 4 runs (171 atoms): 713 to 1,000 s each on 16 vCPUs (AMD EPYC)."]}